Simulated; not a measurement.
{"formula": "Ca6PdGe2", "space_group": "P-62m", "property": "electric field gradients and quadrupole couplings", "method": {"name": "r²SCAN", "program": "our DFT code", "known_error": "These runs use our DFT code's usual PAW data, as the ground state did."}, "notes": ["The gradients are for atoms at rest. Vzz is the tensor's principal value of largest size. A coupling is the size of eQVzz/h, for the isotope's tabulated quadrupole moment Q (Stone, IAEA, INDC(NDS)-0833, 2021). A site's number counts its element's sites in the structure's order.", "The gradients are those of the magnetic state, whose order, uneven filling of the orbitals or slight distortion can give a site a gradient or an asymmetry that the structure's symmetry forbids. Where it makes a site's atoms differ, the largest is given. An NQR line leaves out the hyperfine field of that order, which would split it.", "The remaining notes are on the crystal's structure and ground state.", "r²SCAN can give a metal moments that are too large, or that the real one lacks, and can choose the wrong order."], "caution": "Some of these results are doubtful; see the notes after them.", "values": {"sites": {"Ca1": {"Vzz_1e21_V_per_m2": 2.43, "asymmetry": 0.29, "Vzz_axis": "at right angles to c (towards a neighbouring Pd)", "isotope": "43Ca", "quadrupole_coupling_size_MHz": 2.4, "highest_NQR_line_MHz": 0.51}, "Ca2": {"Vzz_1e21_V_per_m2": 1.29, "asymmetry": 0.0, "Vzz_axis": "along c", "isotope": "43Ca", "quadrupole_coupling_size_MHz": 1.27, "highest_NQR_line_MHz": 0.272}, "Pd": {"Vzz_1e21_V_per_m2": 5.93, "asymmetry": 0.0, "isotope": "105Pd", "quadrupole_coupling_size_MHz": 94.6, "highest_NQR_line_MHz": 28.4}, "Ge": {"Vzz_1e21_V_per_m2": 2.46, "asymmetry": 0.0, "isotope": "73Ge", "quadrupole_coupling_size_MHz": 11.7, "highest_NQR_line_MHz": 1.95}}}, "structure": {"cell": {"a": 7.956, "c": 4.55}, "sites": [["Ca", "3f", 0.418, 0, 0], ["Ca", "3g", 0.7424, 0, 0.5], ["Pd", "1a", 0, 0, 0], ["Ge", "2d", "1/3", "2/3", 0.5]], "relaxed_in": "r²SCAN", "starting_structure": "a calculated one from the Open Quantum Materials Database"}, "ground_state": {"method": "r²SCAN", "program": "our DFT code", "energy_above_hull_meV_per_atom": 104, "magnetic_order": "ferrimagnetic", "kind_of_order_is_decided_in_this_method": false}, "notes_on_the_results": {"notes": ["At Ca2, a coarser mesh of k-points changes the gradient by 15%.", "The gradient at Pd is what is left of large parts that cancel. In our repeats of gradients over 0.3 × 10²¹ V/m² that passed our other checks, our DFT code's and VASP's sizes differed by over a quarter at 3 of 36 sites of Pd.", "At Pd and Ge, a coarser mesh of k-points may change the gradient by up to a quarter, or by 0.04 × 10²¹ V/m² where it is small.", "The remaining notes are on the crystal's structure and ground state.", "The magnetic order is undecided, since the lowest states are too close to rank with confidence."]}, "run_times": {"this_property": ["Our DFT code, r²SCAN single point with electric field gradients (18 atoms, 448 k-points, spin-polarised): 2.0 min on 16 vCPUs (Intel Xeon).", "Our DFT code, r²SCAN single point with electric field gradients on a coarser k-mesh as a check (18 atoms, 294 k-points, spin-polarised): 17 min on 4 vCPUs (Intel Xeon).", "Together these used 99 vCPU-minutes."]}}